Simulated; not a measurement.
{"film": "amorphous Ga–Zn oxide (Ga:Zn = 1:1)", "defect": "an oxygen vacancy", "method": "Plane-wave PAW DFT in VASP 6.6.1, with the potentials In_d, Ga_d_GW, Zn, O and H, at 450 eV, in a periodic amorphous cell of about 72 metal atoms, made self-consistent at the one k-point (¼, ¼, ¼). Each run begins with a rough one in PBEsol, which in a charged cell gives a BRMIX warning, as it starts from neutral atoms. Every run is a single point at a structure that r²SCAN relaxed in our DFT code, in a cell that a learned potential had quenched. A defect's structure is a minimum from a search about one site. It needn't be the lowest there, nor its charge the stable one. The cell has one defect for about 100 O, and a uniform background cancels any charge. Its O are matched to the perfect film's by the least movement, which also names any vacant site, and a distance from the defect is from the nearest of that site and its H. r²SCAN and LAK are meta-GGAs, and HSE06 is a screened hybrid. A shift is a core electron's binding energy, as XPS sees it, less its element's mean in the perfect cell. An initial-state shift has no hole, and is that of the depth of r²SCAN's 1s level, for the metals too. A shift with the hole comes from the cost in total energy of taking an electron from one atom's O 1s, In 3d, Ga 2p or Zn 2p shell and out of the cell, while the valence electrons relax, without spin, and the atoms and the other core electrons are held. That cost less the 1s level's depth is set against its mean over eight O, or two atoms of that metal, drawn at random from the perfect cell, and the difference is added to the initial-state shift. A defect's cell is aligned with the perfect one on the levels of the half of the atoms that lie furthest from the defect. The atoms described are any hydroxyl's O, the nearest metal to any H on metal and, where electrons are trapped, the nearby metal or pair of metals whose spheres gain most s electrons in r²SCAN. Beside an H, those must also match the metals that hold the electrons in our DFT code. If that leaves no O or no metal, the most changed one is added, which is that within 4 Å whose 1s level the defect moves most, up or down. In, Ga and Zn count as bonded to O within 2.65, 2.35 and 2.5 Å, and to H within 2.45, 2.2 and 2.25, and H to O within 1.3.", "film's_making": "The film is modelled by 8 cubic, periodic and stoichiometric cells of 162 atoms, with no surface and no hydrogen of their own. A learned potential cooled each from a melt, at 10 K/ps from 1,900 to 700 K, at no pressure. r²SCAN relaxed the cells to zero pressure, though a cube keeps a shear stress of about 1 GPa, and aged them: it put a vacancy (neutral, and +2) or a proton at each O, or a hydride beside each metal atom, relaxed, undid that and relaxed again, and kept any form that was over 0.04 eV lower with no O–O or metal–metal bond. A wider search can still find lower ones. A sputtered or ALD film isn't made so, and its structure may differ.", "known_errors": "An initial-state shift can have the wrong sign beside a defect: in our first 450 or so defects, r²SCAN's hole added 0.4 to 1.0 eV at a hydroxyl, and took 0.3 to 1.0 eV from a metal with trapped electrons, 0.2 ± 0.1 from a hydride's metal and 0.1 ± 0.2 from an O beside a vacancy. Beside a charged defect that was alone, with no free carriers, the shifts would be roughly 0.2 eV higher for each positive charge and lower for each negative one, which can be 100% of them, and that isn't added. The few drawn atoms leave the zero of the shifts with a hole unsure by about 0.04 eV, or 8% of a shift of 0.5 eV. In five defects' cells, a cutoff of 600 eV or four k-points moved r²SCAN's shifts by at most 0.01 eV, or 2% of their mean size. Between gases, such shifts were within about 5% of those of PySCF with all electrons, though each metal had only two or three gases. No larger cell was tried, and no second code has repeated a film.", "lab_check": "Against hydroxyls' measured O 1s shifts in eight crystalline hydroxides and oxyhydroxides, r²SCAN's were 14% (0.16 eV) off on average, mostly too small, which passes our bar of 25%. LAK's and HSE06's were 12% off. In amorphous InGaZnO₄, ZnGa₂O₄ and ZnAl₂O₄, seven separations of O 1s from a metal's line, less the same in that metal's own oxide, were 92% (0.23 eV) off in r²SCAN, which misses that bar, though the sources themselves scatter by 0.1 to 0.3 eV. The shifts of metal–metal bonds in GaSe and InSe had the right sign and were 33% too small, but are too few for a test. No shift at a vacancy or a hydride was checked.", "series": "XPS shifts: oxygen vacancies in amorphous Ga–Zn oxide (Ga:Zn = 1:1)", "cell": {"name": "cell 5, site 101", "atoms_with_no_defect": "Ga36 Zn36 O90", "side_Å": 12.7, "film's_density_g/cm³": 5.17}, "charge": "+2", "metals_about_the_vacant_site_in_the_perfect_film": "Ga2Zn", "atoms_within_4_Å_of_the_defect_or_described_below,_by_their_numbers_in_this_cell,_xyz_in_Å": "the vacant site: 0.00 0.00 0.00; O 81: -1.42 -0.65 -2.09; O 119: -2.80 0.57 0.17; Zn 70: 0.51 -2.78 -0.94; Ga 35: -2.37 0.88 -1.57; Ga 23: 0.18 -0.49 -2.96; Ga 26: 0.12 1.85 2.42; O 135: 1.85 1.61 1.92; O 93: 1.03 1.17 -2.72; O 114: -0.99 0.54 3.03; O 156: -1.13 2.81 1.48; O 131: 1.22 -1.92 -2.55; O 96: 1.02 3.31 -0.40; O 120: 1.72 -3.13 0.47; O 149: -1.72 2.59 -1.88; Ga 18: -2.82 1.96 1.34; Zn 63: 0.32 3.02 -2.14; O 129: -1.26 -3.53 -0.35; Zn 43: 2.67 2.65 0.39; Zn 71: 3.01 0.82 -2.38; O 75: -0.25 -2.54 3.06", "about_this_form": ["The film doesn't go back once this defect is undone, so its changes include a lasting rearrangement."], "atoms": [{"line": "O 1s of atom 93", "is": "the most changed O within 4 Å", "neighbours_(and_how_many_O_each_metal_has)": "Ga at 1.88 Å (4 O), Zn at 2.01 Å (4 O), Zn at 2.04 Å (4 O), Zn at 2.07 Å (4 O)", "from_the_defect_Å": 3.14, "in_the_perfect_film": "Zn at 1.90 Å (5 O), Zn at 1.94 Å (4 O), Zn at 1.95 Å (4 O)", "moved_from_there_Å": 0.21, "initial-state_shift_in_r²SCAN_eV": 0.66, "of_which_the_change_from_the_perfect_film_eV": 1.17, "shift_with_the_hole_eV": {"r²SCAN": 0.47, "LAK": 0.46, "HSE06": 0.5}}, {"line": "Zn 2p of atom 71", "is": "the most changed metal within 4 Å", "neighbours": "O at 1.96, 1.97, 2.04 and 2.05 Å; nearest metal Zn at 2.65 Å", "from_the_defect_Å": 3.93, "in_the_perfect_film": "O at 1.94, 1.98, 2.03 and 2.06 Å; nearest metal Zn at 2.77 Å", "moved_from_there_Å": 0.16, "initial-state_shift_in_r²SCAN_eV": 0.12, "of_which_the_change_from_the_perfect_film_eV": 0.35, "shift_with_the_hole_eV": {"r²SCAN": 0.15, "LAK": 0.14, "HSE06": 0.14}}], "other_atoms_within_4_Å": {"columns": "the atom (and its neighbours), its distance from the defect in Å, its initial-state shift in r²SCAN, and the change in that from the perfect film, in eV", "rows": ["O 81 (Ga3) 2.60 0.86 0.11", "O 119 (Ga2Zn) 2.87 -0.20 0.07", "Zn 70 (3 O) 2.98 1.03 0.27", "Ga 35 (4 O) 2.98 0.32 -0.10", "Ga 23 (4 O) 3.00 0.23 0.11", "Ga 26 (4 O) 3.05 0.33 0.27", "O 135 (Ga2Zn) 3.11 0.07 -0.04", "O 114 (Ga2Zn) 3.23 0.17 0.31", "O 156 (Ga3) 3.37 0.55 0.19", "O 131 (Ga2Zn) 3.42 0.58 0.36", "O 96 (GaZn2) 3.49 -0.47 0.14", "O 120 (GaZn2) 3.60 -0.47 -0.17", "O 149 (GaZn3) 3.63 0.65 0.04", "Ga 18 (4 O) 3.68 -0.11 0.08", "Zn 63 (4 O) 3.71 0.02 0.28", "O 129 (GaZn3, was GaZn2) 3.77 0.50 0.56", "Zn 43 (4 O) 3.78 -0.38 -0.01", "O 75 (GaZn2) 3.98 0.03 0.09"]}, "initial-state_shifts_in_r²SCAN_of_the_cell's_89_O": {"mean_change_from_the_perfect_film_of_the_12_within_4_Å_eV": 0.24, "greatest_eV": {"here": 1.14, "at_the_same_sites_in_the_perfect_film": 1.25}, "number_over_+0.8_eV": {"here": 4, "at_the_same_sites_in_the_perfect_film": 1}}, "rough_addition_to_the_shifts_beside_the_defect_if_it_were_alone,_with_no_background_or_free_carriers,_as_a_point_charge_in_the_film's_calculated_static_permittivity_eV": 0.49, "mean_seconds_for_one_hole_on_16_vCPUs,_with_the_last_two_starting_from_r²SCAN's_orbitals": {"the start in PBEsol": 286, "r²SCAN": 383, "LAK": 392, "HSE06": 2904}, "run_times": ["r²SCAN ground state, with core levels and field gradients, in VASP, 2 runs (161 to 162 atoms): 437 to 818 s each on 16 vCPUs (AMD EPYC, Intel Xeon).", "single points with a core hole in r²SCAN, then LAK, then HSE06, in VASP, 2 runs (161 atoms): 3,595 to 4,341 s each on 16 vCPUs (AMD EPYC, Intel Xeon).", "LAK ground state, with core levels and field gradients, in VASP (161 atoms): 702 s on 16 vCPUs (AMD EPYC).", "HSE06 ground state, with core levels and field gradients, in VASP (161 atoms): 2,910 s on 16 vCPUs (AMD EPYC)."]}